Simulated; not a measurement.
{"formula": "La2Pt4AlGe3", "space_group": "P-4m2", "property": "orbital make-up of the electronic states", "method": {"name": "r²SCAN, with Löwdin's projections of the states", "program": "our DFT code", "known_error": "In our tests on 61 crystals, our DFT code and VASP agreed within 0.05 eV on a centre and 1 point on a share nine times in ten, but another choice of orbitals often changes a share by 10 to 60% of itself, and typically moves a centre by 0.1 eV, or by 0.3 for an early metal's d and 0.7 for a metal's p."}, "notes": ["Our DFT code projects the states on free atoms' orbitals, made orthogonal by Löwdin's method, and our own script averages over energy, so counts and shares are approximate.", "A shell's centre is the mean energy of the middle 80% of its filled states, over all its element's atoms, and its marks are the means around their 10% and 90% points. Its count includes its share of the bonds, so a formally empty shell has one too.", "Energies are from the Fermi level, and states are counted down to −12 eV, or −17 for La 5d, Al 3p, Ge 4s and Ge 4p. A shell may have gaps between its marks, so its centre is a mean and needn't be a level. Weight in a distant band can pull a mark far out, and the centre too.", "Densities of states are of both spins, and are converged to about 5%, except beside narrow peaks and in dips. Those at the Fermi level are averaged over about 0.1 eV, so beside a steep edge they take in its tail.", "The rest of the states lies in shells that aren't named, such as most elements' outer s, or in no orbital, as between the atoms. Most metals' empty p shells aren't projected on, so their neighbours' counts and shares take in part of that weight.", "The d shell of La is wide enough to take in part of the neighbours' states, so its weight in the filled states and at the Fermi level can be too high.", "The f shell of La is empty in the free atom, so its count is mixed in from other states, and its weight in the filled states and at the Fermi level depends much on the projection.", "These states are calculated without spin–orbit coupling, which would split Pt 5d."], "values": {"filled_shells": {"La 5d": {"electrons_per_atom": 2.1, "centre_eV": -2.76, "lower_mark_eV": -7.8, "upper_mark_eV": -0.3}, "La 4f": {"electrons_per_atom": 0.2, "centre_eV": -2.24, "lower_mark_eV": -5.4, "upper_mark_eV": -0.3}, "Pt 5d": {"electrons_per_atom": 9.0, "centre_eV": -3.85, "lower_mark_eV": -5.6, "upper_mark_eV": -2.0}, "Al 3p": {"electrons_per_atom": 2.0, "centre_eV": -3.38, "lower_mark_eV": -8.3, "upper_mark_eV": -0.4}, "Ge 4s": {"electrons_per_atom": 1.4, "centre_eV": -9.28, "lower_mark_eV": -10.6, "upper_mark_eV": -2.9}, "Ge 4p": {"electrons_per_atom": 2.8, "centre_eV": -3.78, "lower_mark_eV": -6.3, "upper_mark_eV": -0.6}}, "states_at_the_fermi_level_per_eV_per_atom": 0.52, "mean_states_per_eV_per_atom_in_ranges_from_the_fermi_level": {"−1.5 to 0 eV": 0.52, "−0.3 to 0 eV": 0.49, "0 to 0.3 eV": 0.55, "0 to 1.5 eV": 0.38}, "shares_at_the_fermi_level_percent": {"La 5d": 29, "Pt 5d": 26, "Ge 4p": 23, "Al 3p": 9, "La 4f": 3, "Ge 4s": 2, "the rest": 8}, "states_at_the_fermi_level_per_eV_per_atom_of_its_element": {"La 5d": 0.75, "La 4f": 0.084, "Pt 5d": 0.34, "Al 3p": 0.5, "Ge 4s": 0.031, "Ge 4p": 0.41}}, "structure": {"cell": {"a": 4.362, "c": 10.206}, "sites": [["La", "2g", 0, 0.5, 0.2506], ["Pt", "1a", 0, 0, 0], ["Pt", "1b", 0.5, 0.5, 0], ["Pt", "2g", 0, 0.5, 0.6268], ["Al", "1c", 0.5, 0.5, 0.5], ["Ge", "1d", 0, 0, 0.5], ["Ge", "2g", 0, 0.5, 0.871]], "relaxed_in": "r²SCAN", "starting_structure": "a calculated one from the Alexandria database"}, "ground_state": {"method": "r²SCAN", "program": "our DFT code", "energy_above_hull_meV_per_atom": 19, "magnetic_order": "none"}, "notes_on_the_results": {"notes": ["Within 1.5 eV of the Fermi level the density of states, per eV and atom and averaged over about 0.1 eV, is highest (0.79) at −0.60 eV. It stays above half of that from −1.13 to +0.53 eV. Within 1.5 eV of the Fermi level it is lowest (0.28) at +1.40 eV."]}, "run_times": {"this_property": ["Our DFT code, r²SCAN single point with density of states (10 atoms, 256 k-points, 1,575-point k-mesh for the density of states): 22 s on 16 vCPUs (AMD EPYC)."]}}